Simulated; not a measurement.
{"formula": "Ba2Pd2Zn3", "space_group": "C2/m", "property": "Bader charges", "method": {"name": "r²SCAN, with Bader's analysis of the density", "program": "our DFT code", "known_error": "In our tests on over 100 crystals, our DFT code's and VASP's mean charges of an element differed by 0.01 e in the median, and by about 0.3 e at most, in perchlorates, where our DFT code's match a calculation with all the electrons."}, "notes": ["Sites are numbered by element in the order of the structure's list, and are given only where an element's atoms differ by 0.05 e or more.", "A Bader charge is not an oxidation state: in a salt it's usually smaller, and in an alloy it also counts how the atoms share the space.", "Our own script averages the atoms' charges, and gives any maximum of the density on a bond between two like atoms of a non-metal or metalloid to those atoms.", "Electrons between the atoms, as in an electride, count as an atom's unless the density has a maximum there."], "structure": {"cell": {"a": 11.486, "b": 4.153, "c": 7.906, "beta": 118.74}, "sites": [["Ba", "4i", 0.3668, 0, 0.2455], ["Pd", "4i", 0.3775, 0, 0.7968], ["Zn", "2a", 0, 0, 0], ["Zn", "4i", 0.165, 0, 0.4331]], "relaxed_in": "r²SCAN", "starting_structure": "a calculated one from the Alexandria database"}, "values": {"mean_charges_e": {"Ba": 1.12, "Pd": -0.93, "Zn": -0.12}, "charges_of_unlike_sites_e": {"Zn1": 0.01, "Zn2": -0.19}, "mean_basin_volumes_Å3": {"Ba": 28.6, "Pd": 24.3, "Zn": 19.9}}, "ground_state": {"method": "r²SCAN", "program": "our DFT code", "energy_above_hull_meV_per_atom": 20, "magnetic_order": "none"}, "run_times": {"this_property": ["Our DFT code, r²SCAN single point with Bader charges (7 atoms, 576 k-points): 14 s on 16 vCPUs (AMD EPYC)."]}}